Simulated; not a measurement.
{"formula": "Mn5(HPO4)2(PO4)2·4H2O", "space_group": "C2/c", "property": "magnetic ground state among collinear orders", "method": {"name": "r²SCAN+U (U = 1.7 eV on Mn)", "program": "dft", "known_error": "On oxides and halides with a U in our tests, it told rightly whether a magnet has a net moment or is an antiferromagnet in 158 of 184, missed measured ordered moments by 0.3 μB on average, and gave an order to 10 of 11 that really have none. Its competing phases and elements may have used any of our builds. Put on one zero, their energies agreed within 0.13 meV per atom in nine of ten, but about one magnetic run in fifty ended in another state."}, "notes": ["The moments are spins alone, and a site's is that within a sphere whose radius is about 0.4 of its atom's shortest bond.", "A label such as Mn1 counts that element's sites, in the structure's order.", "In our tests on oxides of divalent Mn or Ni, the gap in r²SCAN with a U was mostly too narrow, by up to 1.8 eV."], "caution": "Some of these results are doubtful; see the notes after them.", "structure": {"cell": {"a": 17.586, "b": 9.121, "c": 9.518, "beta": 96.47}, "sites": [["Mn", "4e", 0, 0.1033, 0.25], ["Mn", "8f", 0.1744, 0.0285, 0.8648], ["Mn", "8f", 0.1824, 0.4117, 0.8149], ["H", "8f", 0.0224, 0.2806, 1.0121], ["H", "8f", 0.0329, 0.4511, 0.8571], ["H", "8f", 0.0653, 0.4086, 0.2781], ["H", "8f", 0.2029, 0.3681, 0.5206], ["H", "8f", 0.2343, 0.1538, 0.5862], ["P", "8f", 0.0829, 0.1802, 0.5892], ["P", "8f", 0.1602, 0.2615, 0.1275], ["O", "8f", 0.0122, 0.2873, 0.5799], ["O", "8f", 0.0749, 0.2683, 0.1568], ["O", "8f", 0.0767, 0.0687, 0.7066], ["O", "8f", 0.077, 0.4865, 0.3485], ["O", "8f", 0.0837, 0.1079, 0.4441], ["O", "8f", 0.1555, 0.2711, 0.6314], ["O", "8f", 0.1633, 0.2368, 0.9668], ["O", "8f", 0.2007, 0.133, 0.2104], ["O", "8f", 0.2018, 0.4047, 0.1729], ["O", "8f", 0.2416, 0.4192, 0.47]], "relaxed_in": "r²SCAN+U (U = 1.7 eV on Mn)", "starting_structure": "a measured one from the Crystallography Open Database"}, "values": {"magnetic_order": "ferrimagnetic", "kind_of_order_is_decided_in_this_method": false, "net_moment_μB_per_formula_unit": 5.0, "magnetisation_T": 0.15, "site_moments_μB": {"Mn1": 4.27, "Mn2": -4.27, "Mn3": 4.25}, "list_of_orders": [{"order": "the ground state's order (spins opposed in all of the Mn1–Mn2 pairs at 3.36 Å, all of the Mn2–Mn3 pairs at 3.37 Å, all at 3.53 Å and none of the Mn1–Mn1 pairs at 5.12 Å)", "energy_meV_per_magnetic_atom": -4.5}, {"order": "spins opposed in all of the Mn1–Mn2 pairs at 3.36 Å, none of the Mn2–Mn3 pairs at 3.37 Å, all at 3.53 Å and all of the Mn1–Mn1 pairs at 5.12 Å", "energy_meV_per_magnetic_atom": -4.5}, {"order": "spins opposed in half of the Mn1–Mn2 pairs at 3.36 Å, all of the Mn2–Mn3 pairs at 3.37 Å, all at 3.53 Å and all of the Mn1–Mn1 pairs at 5.12 Å", "energy_meV_per_magnetic_atom": -4.5}, {"order": "parallel spins", "energy_meV_per_magnetic_atom": 0}]}, "ground_state": {"method": "r²SCAN+U", "program": "dft", "energy_above_hull_meV_per_atom": 0}, "notes_on_the_results": {"notes": ["By their coarse meshes of k-points, the list's energies can be several meV off.", "The magnetic order is undecided, since the lowest states are too close to rank with confidence. One of them has opposed spins and no net moment, and the values are for another. Spins are opposed in all of the Mn1–Mn2 pairs at 3.36 Å and in all of the Mn2–Mn3 pairs at 3.37 Å.", "This is the lowest state found from 79 collinear starts. The list's distances and energies, per Mn, are from rougher runs with fewer k-points, on the structure relaxed from parallel spins. With the full k-points, and relaxed only where that promised a gain, this state lies 4.5 meV per Mn below parallel spins. Relaxing this order promised next to no gain, so its structure is the one to which the parallel start relaxed. The list leaves out further states, from −4.4 up."]}}